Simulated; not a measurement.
{"material": "WSeS on Sb₂Te₃", "family": "stacked monolayers of unlike semiconductors", "design": {"first": "Sb2Te3", "second": "WSeS"}, "what": "The band offsets of one monolayer on another. The barrier for an electron is the second sheet's conduction edge less the first's, and for a hole the first's valence edge less the second's. Where a sheet's two faces are of different elements, the one named last faces the other sheet. A polar sheet's free structure may be given either way up. No sheet's stability was tested. Structures are Cartesian, in Å.", "method": "Each free sheet is relaxed in r²SCAN+rVV10 within its structure type, after a rough relaxation in PBEsol. Its band edges against the vacuum are HSE06's, with r²SCAN's shift by spin–orbit coupling. A slightly strained common cell, relaxed in r²SCAN+rVV10, adds the dipole that joining makes. It stands for a twisted or incommensurate stack, on which the spacing and binding depend. The sheets' mixing of states and screening of each other are left out, as are excitons, and an alloy is one ordered cell. All is in VASP, without spin polarisation.", "check_against_measurements": {"summary": "No barrier for electrons was scored against a measurement in this family. Five between dichalcogenides of Mo, W or Pt were missed by 0.07 eV on average (Baranowski 2017, Li 2021, Catanzaro 2023, Zhao 2024, Zhang 2025). The one that was found for another sheet, from MoS₂ into BN, is converted from two measurements for holes that disagree (Xing 2020, Huberich 2026), and the calculation is 1.3 eV under their mean. The barrier for holes failed its check, mostly through doubtful measurements that it missed by up to 2.8 eV, as from WSe₂ into SnS₂ (Zribi 2019). It was 0.4 to 0.5 eV too small into BN from three dichalcogenides (Ulstrup 2019, Sushko 2020, Magorrian 2022), and 0.4 too large from MoSe₂ into PbI₂ (Xiao 2020). From WS₂ into GaS it is 0.97 eV, against 0.58 for stoichiometric GaS and 0.92 for a sulphur-poor film (Lu 2021). The least change below is a guess from those misses. No binding energy was checked.", "properties": {"barrier for electrons": {"bar": "unchecked", "least_change_taken_as_resolved": "0.6 eV"}}, "failed": {"barrier for holes": "an error in a change of 1.12 eV, against a bar of 0.35 and 1.07 for predicting no change, mostly through three doubtful measurements among nine"}}, "caution": "Some of these results are doubtful; see the notes after them.", "first": {"name": "Sb2Te3", "formula": "Sb2Te3", "structure_type": "five planes, like Bi₂Te₃", "edges_against_the_facing_vacuum_eV": {"r2SCAN": {"valence": -5.108, "conduction": -4.169}, "HSE06": {"valence": -5.252, "conduction": -4.156}, "HSE06_with_spin_orbit_shift": {"valence": -5.186, "conduction": -4.468}}, "edges_in_this_cell's_zone": ["0.35 Å⁻¹ from Γ", "Γ"], "gap_eV": 0.718, "least_direct_gap_eV": 0.953, "vacuum_rise_from_far_to_facing_side_eV": 0.0, "before_relaxing": {"symbols": ["Te", "Sb", "Te", "Sb", "Te"], "cell": [[4.245, 0.0, 0.0], [-2.1225, 3.676278, 0.0], [0.0, 0.0, 19.66]], "positions": [[0.0, 0.0, 7.0], [0.0, 2.450852, 8.415], [2.1225, 1.225426, 9.83], [0.0, 0.0, 11.245], [0.0, 2.450852, 12.66]]}, "relaxed": {"symbols": ["Te", "Sb", "Te", "Sb", "Te"], "cell": [[4.262789, 0.0, 0.0], [-2.131394, 3.691684, 0.0], [0.0, 0.0, 21.381159]], "positions": [[0.0, 0.0, 7.0], [0.0, 2.461122, 8.701821], [2.131394, 1.230561, 10.690579], [-0.0, 0.0, 12.679337], [0.0, 2.461122, 14.381159]]}}, "second": {"name": "WSeS", "formula": "WSeS", "structure_type": "trigonal prisms, like MoS₂", "edges_against_the_facing_vacuum_eV": {"r2SCAN": {"valence": -5.966, "conduction": -4.127}, "HSE06": {"valence": -6.168, "conduction": -3.981}, "HSE06_with_spin_orbit_shift": {"valence": -5.938, "conduction": -4.034}}, "edges_in_this_cell's_zone": ["K", "K"], "gap_eV": 1.904, "least_direct_gap_eV": 1.904, "vacuum_rise_from_far_to_facing_side_eV": 0.709, "before_relaxing": {"symbols": ["S", "W", "Se"], "cell": [[3.1702, 0.0, 0.0], [-1.5851, 2.745474, 0.0], [0.0, 0.0, 17.387262]], "positions": [[0.0, 1.830316, 7.0], [0.0, 0.0, 8.583144], [0.0, 1.830316, 10.387262]]}, "relaxed": {"symbols": ["S", "W", "Se"], "cell": [[3.237731, 0.0, 0.0], [-1.618866, 2.803957, 0.0], [0.0, 0.0, 17.230382]], "positions": [[-0.0, 1.869305, 7.0], [-0.0, 0.0, 8.529773], [-0.0, 1.869305, 10.230382]]}}, "alignment": "type I, with both carriers lowest in Sb₂Te₃", "barriers_from_first_into_second_eV": {"electron": 0.485, "hole": 0.701}, "stack": {"principal_strains": [[0.0024, 0.0024], [-0.0024, -0.0024]], "spacing_A": 3.514, "rigid_binding_meV_per_A2": 15.75, "rise_of_second_sheet_by_the_dipole_eV": 0.052, "before_relaxing": {"symbols": ["Te", "Sb", "Te", "Sb", "Te", "Te", "Sb", "Te", "Sb", "Te", "Te", "Sb", "Te", "Sb", "Te", "Te", "Sb", "Te", "Sb", "Te", "S", "W", "Se", "S", "W", "Se", "S", "W", "Se", "S", "W", "Se", "S", "W", "Se", "S", "W", "Se", "S", "W", "Se"], "cell": [[8.545928, 0.0, 0.0], [-4.272964, 7.400992, 0.0], [0.0, 0.0, 28.103541]], "positions": [[0.0, 0.0, 7.0], [-0.0, 2.466997, 8.701821], [2.136481, 1.233498, 10.690579], [0.0, 0.0, 12.679337], [-0.0, 2.466997, 14.381159], [-2.136482, 3.700496, 7.0], [-2.136482, 6.167493, 8.701821], [-1e-06, 4.933994, 10.690579], [-2.136482, 3.700496, 12.679337], [-2.136482, 6.167493, 14.381159], [4.272964, 0.0, 7.0], [4.272964, 2.466997, 8.701821], [6.409445, 1.233498, 10.690579], [4.272964, 0.0, 12.679337], [4.272964, 2.466997, 14.381159], [2.136482, 3.700496, 7.0], [2.136482, 6.167493, 8.701821], [4.272963, 4.933994, 10.690579], [2.136482, 3.700496, 12.679337], [2.136482, 6.167493, 14.381159], [5.193387, 0.874856, 17.873159], [6.414234, 2.284569, 19.402932], [5.193387, 0.874856, 21.103541], [2.751693, 2.989425, 17.873159], [3.972541, 4.399138, 19.402932], [2.751693, 2.989425, 21.103541], [-2.131694, 7.218564, 17.873159], [3.362117, 1.227285, 19.402932], [-2.131694, 7.218564, 21.103541], [0.31, 5.103995, 17.873159], [1.530847, 6.513707, 19.402932], [0.31, 5.103995, 21.103541], [-0.300424, 1.932141, 17.873159], [0.920423, 3.341854, 19.402932], [-0.300424, 1.932141, 21.103541], [3.362117, 6.161279, 17.873159], [0.31, 0.17, 19.402932], [3.362117, 6.161279, 21.103541], [5.80381, 4.04671, 17.873159], [-1.52127, 5.456423, 19.402932], [5.80381, 4.04671, 21.103541]]}, "relaxed": {"symbols": ["Te", "Sb", "Te", "Sb", "Te", "Te", "Sb", "Te", "Sb", "Te", "Te", "Sb", "Te", "Sb", "Te", "Te", "Sb", "Te", "Sb", "Te", "S", "W", "Se", "S", "W", "Se", "S", "W", "Se", "S", "W", "Se", "S", "W", "Se", "S", "W", "Se", "S", "W", "Se"], "cell": [[8.545928, 0.0, 0.0], [-4.272964, 7.400992, 0.0], [0.0, 0.0, 28.126518]], "positions": [[-1.9e-05, 4.8e-05, 7.0], [0.000905, 2.466511, 8.700101], [2.134696, 1.234154, 10.685682], [-0.000699, -0.001395, 12.667671], [0.005231, 2.475352, 14.366416], [-2.137064, 3.700348, 7.000475], [-2.137548, 6.166828, 8.700478], [4.3e-05, 4.934167, 10.685167], [-2.13737, 3.70287, 12.669067], [-2.136076, 6.156654, 14.373119], [4.272969, 0.000469, 7.000496], [4.272643, 2.466645, 8.69842], [6.409273, 1.230564, 10.685521], [4.275191, -0.000906, 12.671048], [4.274744, 2.46744, 14.379047], [2.136361, 3.699677, 7.000427], [2.13625, 6.168562, 8.70103], [4.274186, 4.935654, 10.685299], [2.135194, 3.699974, 12.669392], [2.128381, 6.169049, 14.375268], [5.193853, 0.873597, 17.882335], [6.412241, 2.283148, 19.420256], [5.193424, 0.873021, 21.122788], [2.747639, 2.990071, 17.8841], [3.973798, 4.397702, 19.417092], [2.751895, 2.990804, 21.122552], [-2.132349, 7.226581, 17.892128], [3.362776, 1.229506, 19.41946], [-2.129225, 7.218741, 21.124641], [0.309749, 5.103991, 17.879723], [1.53135, 6.513029, 19.416524], [0.309687, 5.105593, 21.121873], [-0.303205, 1.927242, 17.900575], [0.919381, 3.342815, 19.420498], [-0.301933, 1.933183, 21.126518], [3.368307, 6.161589, 17.890179], [0.311167, 0.169056, 19.427048], [3.360538, 6.158088, 21.124629], [5.806791, 4.04522, 17.880243], [-1.520161, 5.458386, 19.416292], [5.804403, 4.047817, 21.120469]]}}, "notes_on_the_results": {"warnings": ["One barrier is too near zero for this method to settle the type of alignment."]}, "run_times": ["r²SCAN+rVV10 relaxation of a free sheet in VASP, on 8×8 k-points (5 atoms): 645 s on 16 vCPUs (Intel Xeon).", "r²SCAN and HSE06 bands of a free sheet in VASP, on 12×12 k-points (5 atoms): 214 s on 16 vCPUs (Intel Xeon).", "r²SCAN bands of a free sheet with spin–orbit coupling in VASP, on 24×24 k-points (5 atoms): 425 s on 16 vCPUs (AMD EPYC).", "r²SCAN+rVV10 relaxation of a free sheet in VASP, on 10×10 k-points (3 atoms): 328 s on 16 vCPUs (Intel Xeon).", "r²SCAN and HSE06 bands of a free sheet in VASP, on 18×18 k-points (3 atoms): 591 s on 16 vCPUs (AMD EPYC).", "r²SCAN bands of a free sheet with spin–orbit coupling in VASP, on 36×36 k-points (3 atoms): 524 s on 16 vCPUs (AMD EPYC).", "r²SCAN+rVV10 search for the stack's spacing in VASP, on 3×3 k-points (41 atoms): 640 s on 16 vCPUs (Intel Xeon).", "r²SCAN+rVV10 relaxation of the stack in VASP, on 3×3 k-points (41 atoms): 1,517 s on 16 vCPUs (Intel Xeon).", "r²SCAN+rVV10 energy and dipole of the stack in VASP, on 3×3 k-points (41 atoms): 715 s on 16 vCPUs (AMD EPYC).", "r²SCAN+rVV10 energy and dipole of the stack's lower sheet in VASP, on 3×3 k-points (20 atoms): 363 s on 16 vCPUs (Intel Xeon).", "r²SCAN+rVV10 energy and dipole of the stack's upper sheet in VASP, on 3×3 k-points (21 atoms): 545 s on 16 vCPUs (AMD EPYC)."]}